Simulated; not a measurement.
{"formula": "AuSnSe2", "space_group": "R-3m", "property": "plasma frequency and Fermi velocity", "method": {"name": "r²SCAN", "program": "The DFT code and BoltzTraP2 26.3.1", "known_error": "In our tests on 28 metals, its plasma frequencies missed the measured ones by 13% in the median and were mostly too high, most of all in the magnets Fe and FeSn, at 1.7 and 2.6 times the measured."}, "notes": ["BoltzTraP2 interpolated the bands from 264 irreducible k-points. The sums over the Fermi surface are at 300 K, without spin–orbit coupling. The plasma frequency is Drude's, unscreened. All electrons are taken to have one mean free path λ, which isn't calculated. Correlations that make electrons heavier are left out."], "values": {"plasma_frequency_eV": 5.58, "rms_fermi_velocity_1e5_m_per_s": 11.5, "resistivity_times_mean_free_path_1e-16_ohm_m2": 18.6, "lowest_plasma_frequency_eV": 5.31, "highest_plasma_frequency_eV": 5.71, "resistivity_times_mean_free_path_along_best_axis_1e-16_ohm_m2": 17.8, "resistivity_times_mean_free_path_along_worst_axis_1e-16_ohm_m2": 20.4}, "structure": {"cell": {"a": 4.046, "c": 19.257}, "sites": [["Au", "3a", 0, 0, 0], ["Sn", "3b", 0, 0, 0.5], ["Se", "6c", 0, 0, 0.2539]], "relaxed_in": "r²SCAN", "starting_structure": "a calculated one from the Alexandria database"}, "ground_state": {"method": "r²SCAN", "program": "dft", "energy_above_hull_meV_per_atom": 125, "magnetic_order": "none"}, "notes_on_the_results": {"notes": ["The plasma frequency is 5.71 eV in the ab plane and 5.31 along c, with a root mean square of 5.58. On their own k-mesh, these sums have 0.20 states per eV and atom at the Fermi level.", "The resistivity times λ is 17.8 × 10⁻¹⁶ Ω m² in the ab plane and 20.4 along c, with a harmonic mean of 18.6."]}, "run_times": {"this_property": ["r²SCAN single point with band energies, 3 runs (4 atoms, 500 k-points): from 9 s (bands at 98 k-points) to 20 s (bands at 320 k-points) on 4 vCPUs (AMD EPYC), summing to 39 s.", "BoltzTraP2, band interpolation and Boltzmann transport, 2 runs (4 atoms, 2 bands): 8 s (98 irreducible k-points) and 8 s (264 irreducible k-points) on 4 vCPUs (AMD EPYC).", "Together these used 3.7 vCPU-minutes."]}}